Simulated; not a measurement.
{"formula": "Y1.25Lu3.75Ge3", "space_group": "P6_3/mcm", "property": "random alloy", "of": {"alloy": "(Y1-xLux)5Ge3", "x": 0.75}, "method": {"name": "r²SCAN on a special quasirandom cell of 64 atoms, at 0 K and without the entropy of mixing", "program": "The DFT code, and icet 4.0 for the arrangement", "known_error": "We have no test on such alloys, and in our tests on eight alloys of two metals, the mixing energy missed the measured or fitted one by 17 meV per atom on average, and by 48 in Cu–Au."}, "notes": ["Neither end member was found to have moments, and the cell was calculated without spin.", "Y is spread evenly over 2 kinds of site, though real atoms may prefer one.", "The formation energy is relative to hcp Lu (ferromagnetic in r²SCAN, unlike the real metal; the moments lower that metal by about 25 meV per Lu atom), hcp Y (ferromagnetic in r²SCAN, unlike the real metal; the moments lower that metal by about 40 meV per Y atom) and diamond Ge."], "values": {"mixing_energy_meV_per_atom": 5.7, "interaction_parameter_eV_per_shared_site": 0.049, "formation_energy_eV_per_atom": -0.879, "density_g_per_cm3": 8.75, "volume_Å3_per_atom": 23.37, "volume_above_vegards_law_percent": 0.1}, "structure": {"cell": {"a": 8.306, "c": 6.257}, "sites": [[{"Y": 0.25, "Lu": 0.75}, "4d", "1/3", "2/3", 0], [{"Y": 0.25, "Lu": 0.75}, "6g", 0.2416, 0, 0.25], ["Ge", "6g", 0.6065, 0, 0.25]], "relaxed_in": "r²SCAN", "starting_structure": "one between the relaxed Y5Ge3 and Lu5Ge3, both begun in the structure of Y5Ge3, which is a calculated one from the Materials Project"}, "ground_state": {"method": "r²SCAN", "program": "dft", "energy_above_hull_meV_per_atom": 6}, "notes_on_the_results": {"notes": ["The mixing energy takes the end members on the cell's own k-points, and would be 5.6 meV per atom with them on their usual meshes. In our tests on small cells of metals, the k-points left errors of up to 4 meV per atom in the mixing energy.", "The structure is the supercell's average, in Y5Ge3's symmetry, and the atoms lie up to 0.08 Å from its sites. A learned potential took the relaxation's first steps, and DFT finished it."]}, "run_times": {"this_property": ["r²SCAN single point, 11 runs: from 9 s (16 atoms, 150 k-points, light settings) to 6.8 min (32 atoms, 75 k-points, spin-polarised, light settings) on 4 vCPUs, summing to 13 min.", "r²SCAN relaxation (16 atoms, 150 k-points, 4 steps): 14 s on 4 vCPUs (AMD EPYC 9R45).", "r²SCAN single point with band energies (16 atoms, 150 k-points, bands at 68 k-points): 26 s on 4 vCPUs (Intel Xeon 6975P-C).", "The learned potential PET-MAD, first guess at the structure, which DFT may not use (16 atoms): 7 s on 4 vCPUs (AMD EPYC).", "r²SCAN single point, 10 runs (16 atoms): from 29 s (150 k-points, light settings) to 4.2 min (288 k-points) on 4 vCPUs, summing to 16 min.", "r²SCAN single point, 4 runs: from 24 s (16 atoms, 150 k-points, spin-polarised, light settings) to 5.2 min (64 atoms, 72 k-points) on 16 vCPUs, summing to 6.8 min.", "r²SCAN relaxation, 2 runs (5 steps): 23 s (16 atoms, 150 k-points) and 8.2 min (64 atoms, 36 k-points) on 16 vCPUs (Intel Xeon).", "r²SCAN single point with band energies (16 atoms, 175 k-points, bands at 78 k-points): 26 s on 16 vCPUs (Intel Xeon).", "The learned potential PET-MAD, relaxations of the shaken end members, with the choice of their supercell, 2 runs: 20 s (64 atoms) and 24 s (80 atoms) on 4 vCPUs (AMD EPYC).", "HSE06 single point with band energies (16 atoms, 80 k-points, bands at 8 k-points): 1.9 min on 16 vCPUs (Intel Xeon).", "HSE06 single point with band energies (16 atoms, 80 k-points, bands at 8 k-points): 90 s on 32 vCPUs (Intel Xeon).", "icet and the learned potential PET-MAD, search for a special quasirandom structure, and its relaxation to start DFT from (64 atoms): 20 s on 4 vCPUs (AMD EPYC).", "Together these used 7.6 vCPU-hours.", "Its runs, timed or not, include those on its pure end members."]}}